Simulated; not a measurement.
{"formula": "GaSnTaO6", "space_group": "P-31c", "property": "band gap", "method": {"name": "HSE06, without phonons or spin–orbit coupling, but for the values that name the coupling", "program": "dft"}, "notes": ["HSE06's band edges were sought on its k-mesh, at points where the ground state's bands lie at or near their edges, and where its own levels pointed to a narrower gap. So a place that symmetry doesn't fix is usually taken from those bands, and is only rough.", "The change that spin–orbit coupling makes to the gap is from HSE06 made self-consistent with it.", "Coordinates of k are in the reciprocal axes of the conventional cell."], "values": {"band_gap_eV": 4.53, "gap_type": "indirect", "valence_top_at": "Γ", "conduction_bottom_at": "near k = (0.33, 0.33, 0.38)", "least_direct_gap_eV": 4.69, "least_direct_gap_at": "Γ", "band_gap_with_spin_orbit_eV": 4.53, "least_direct_gap_with_spin_orbit_eV": 4.7}, "structure": {"cell": {"a": 5.062, "c": 8.985}, "sites": [["Ga", "2c", "1/3", "2/3", 0.25], ["Sn", "2b", 0, 0, 0], ["Ta", "2d", "2/3", "1/3", 0.25], ["O", "12i", 0.0005, 0.3407, 0.6309]], "relaxed_in": "r²SCAN", "starting_structure": "a calculated one from the Alexandria database"}, "ground_state": {"method": "r²SCAN", "program": "dft", "energy_above_hull_meV_per_atom": 83, "band_gap_eV": 3.48, "band_gap_with_spin_orbit_eV": 3.48, "magnetic_order": "none"}, "notes_on_the_results": {"on_the_method": {"known_error": "In our tests on 35 oxides of early transition metals to which it gave over 4 eV, HSE06's gap was always wider than the measured one, mostly an edge of absorption, by 1.0 eV on average."}}, "run_times": {"this_property": ["HSE06 single point with band energies, 2 runs (18 atoms): 21 s (32 k-points, bands at 2 k-points) and 25 s (48 k-points, bands at 4 k-points) on 16 vCPUs (AMD EPYC).", "HSE06+SOC single point with band energies (18 atoms, 32 k-points, bands at 2 k-points): 2.8 min on 16 vCPUs (AMD EPYC).", "Together these used 57 vCPU-minutes."]}}